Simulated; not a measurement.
{"formula": "CsAuCl4", "space_group": "C2/c", "property": "electronic permittivity and Born charges", "method": {"name": "HSE06 perturbation theory, with the ions held, on the structure from r²SCAN+rVV10", "program": "dft", "known_error": "In our tests of HSE06 on 19 crystals without moments, the electronic permittivity was typically 2% from the measured one, and at worst 35% too low."}, "notes": ["The indices and the reflectance, at normal incidence, hold well below the gap and above the vibrations, and the polarisability is by Clausius and Mossotti's relation. A single permittivity is a mean over directions, and the single index and the reflectance follow from the mean electronic permittivity. The principal indices are listed lowest first, and the birefringence is their spread.", "Tensors have x along a and y in the plane of a and b, and a Born tensor is that of the atom at its site's listed position, with a row for each direction of the field. An element's sites are numbered in the structure's order.", "The structure's stability wasn't tested in HSE06.", "The values leave out spin–orbit coupling.", "The remaining notes are on the crystal's structure and ground state.", "In our tests on compounds of Rh, Ir, Pd, Pt or Au with oxygen or a halogen, the gap in r²SCAN+rVV10 was typically 30 to 50% narrower than HSE06's, which may itself be too wide."], "caution": "The crystal's structure or ground state is in some doubt; see the notes after the results.", "values": {"electronic_permittivity": 3.21, "refractive_index": 1.79, "principal_refractive_indices": [1.683, 1.777, 1.908], "birefringence": 0.225, "reflectance_below_the_gap": 0.08, "electronic_polarisability_Å3_per_formula_unit": 18.3, "electronic_permittivity_tensor": [[3.64, 0, -0.03], [0, 3.16, 0], [-0.03, 0, 2.83]], "born_charges_e": [{"site": "Cs", "mean": 1.35, "tensor": [[1.43, 0, -0.01], [0, 1.34, 0], [-0.05, 0, 1.29]]}, {"site": "Au", "mean": 1.51, "tensor": [[2.2, 0.16, 0.08], [0, 1.44, -0.46], [-0.05, -0.71, 0.91]]}, {"site": "Cl1", "mean": -0.73, "tensor": [[-1.38, 0.29, -0.29], [0.28, -0.41, -0.02], [-0.22, 0, -0.41]]}, {"site": "Cl2", "mean": -0.7, "tensor": [[-0.43, 0.34, 0.26], [0.33, -0.98, -0.29], [0.27, -0.41, -0.69]]}]}, "structure": {"cell": {"a": 13.476, "b": 6.176, "c": 9.123, "beta": 107.97}, "sites": [["Cs", "4e", 0, 0.158, 0.25], ["Au", "4c", 0.25, 0.25, 0], ["Cl", "8f", 0.0782, 0.3471, 0.9414], ["Cl", "8f", 0.2172, 0.0507, 0.6283]], "relaxed_in": "r²SCAN+rVV10", "starting_structure": "a calculated one from the Materials Project"}, "ground_state": {"method": "r²SCAN+rVV10", "program": "dft", "energy_above_hull_meV_per_atom": 0, "magnetic_order": "none"}, "notes_on_the_results": {"notes": ["The remaining notes are on the crystal's structure and ground state.", "Learned potentials relaxed some other structures of this formula and put them higher, and DFT didn't calculate them, so one may still be lower."]}, "run_times": {"this_property": ["HSE06 single point (12 atoms, 15 k-points): 13 s on 16 vCPUs (AMD EPYC).", "HSE06 DFPT permittivity and Born charges with their ground state (12 atoms, 15 k-points, further k-points of its own for the field's response): 48 s on 16 vCPUs (AMD EPYC).", "Together these used 16 vCPU-minutes."]}}